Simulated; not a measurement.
{"material": "amorphous Si₆₂B₃₈ oxynitride with 30% N", "family": "silicate glasses and oxynitrides", "design": {"base": "Si", "second": "B", "second_percent": 38, "third": null, "third_percent": 0, "fourth": null, "fourth_percent": 0, "nitrogen": 30}, "nominal_atomic_percent": {"B": 14.76, "N": 18.34, "O": 42.8, "Si": 24.09}, "method": "One cell of this glass, which learned potentials quenched from the melt and DFT then relaxed. One cell's values scatter about the glass's. Springs kept the hot anions from pairing. So fast a quench leaves more disorder than a real glass has, and the composition may really crystallise or unmix. VASP then calculated the cells in r²SCAN+rVV10 at one k-point, without spin. A learned potential proposes how the ions follow a strain or a field, and directions in which it slides are pinned. That can leave one cell's modulus a fifth too high. The moduli are Voigt's averages, an upper bound. Neighbours are counted within 1.32 times the cation's usual distance to its three nearest anions, and their means are over the cations. The mean bond length averages each kind of bond's median. The formation energy is from the elements' crystals and molecules, with no correction. The electrons' responses are plain r²SCAN's. The spectrum is of independent electrons on a finer mesh, with the empty bands raised by HSE06's shift. Tauc's line is fitted where α is 30,000 to 200,000 per cm, and no gap is given where it ends well below the cells' lowest transitions. The index is at 633 nm, from ε∞ in a finite field, with that spectrum's dispersion.", "check_against_measurements": {"summary": "Against measurements on dense films and bulk glasses of oxides and oxynitrides, this method's mean error, and its root-mean-square error in a change, were: density 1% low and 5% (45 cases); Young's modulus 18% low and 21% (29 cases); index 1% high and 3% (34 cases); dielectric constant κ 3% low and 37% (76 cases); Tauc gap 13% low and 23% (31 cases, and 1 with no value). Over amorphous materials of all sorts, they were 1% high and 2% for 50 bond lengths, and 1% high and 13% for 53 coordination numbers. No formation energy or thermal conductivity was compared.", "properties": {"density": {"bar": "met", "least_change_taken_as_resolved": "12%"}, "Young's modulus": {"bar": "missed, with an error in a change of 21% (23% among films), against a bar of 11% and 64% for predicting no change", "least_change_taken_as_resolved": "26%"}, "refractive index": {"bar": "missed, with an error in a change of 4.1% among films, against a bar of 3.5% and 19% for predicting no change", "least_change_taken_as_resolved": "7%"}, "dielectric constant κ": {"bar": "missed, with an error in a change of 37% (45% among films), against a bar of 15% and 90% for predicting no change", "least_change_taken_as_resolved": "57%"}, "Tauc gap": {"bar": "missed, with an error in a change of 23%, against a bar of 9% and 39% for predicting no change", "least_change_taken_as_resolved": "26%"}, "mean bond length": {"bar": "missed, with an error in a change of 2.7% among films, against a bar of 2% and 22% for predicting no change", "least_change_taken_as_resolved": "4%"}, "mean coordination number": {"bar": "missed, with an error in a change of 13% (15% among films), against a bar of 10% and 69% for predicting no change", "least_change_taken_as_resolved": "17%"}}}, "caution": "Some of these results are doubtful; see the notes after them.", "atoms_in_the_cell": {"B": 15, "N": 19, "O": 44, "Si": 25}, "density_g_per_cm3": 2.264, "youngs_modulus_gpa": 100.424, "mean_coordination": 3.6, "mean_bond_length_angstrom": 1.584, "formation_energy_ev_per_atom": -2.187, "bulk_modulus_gpa": 67.348, "shear_modulus_gpa": 40.122, "failures": [], "structure_from_the_learned_potential": {"cubic_cell_side_angstrom": 11.031, "positions_angstrom": {"B": [[3.239, 10.59, 4.473], [8.619, 4.288, 0.367], [1.088, 9.52, 3.681], [5.589, 0.329, 8.114], [0.649, 5.143, 7.491], [10.272, 3.5, 5.403], [1.817, 5.223, 2.006], [4.426, 8.808, 10.397], [9.558, 5.738, 4.836], [2.458, 3.484, 7.165], [5.796, 3.087, 4.011], [0.855, 10.994, 8.392], [10.881, 4.138, 1.141], [2.027, 7.644, 2.399], [0.117, 4.578, 3.531]], "N": [[7.331, 3.996, 7.341], [8.867, 4.27, 9.965], [2.874, 2.295, 7.314], [4.821, 9.233, 0.7], [3.78, 0.159, 5.669], [8.148, 8.535, 9.723], [6.718, 5.914, 9.595], [7.12, 7.477, 0.891], [2.988, 8.908, 10.039], [0.875, 10.88, 9.818], [0.56, 8.905, 0.614], [9.198, 4.456, 5.354], [8.291, 9.244, 5.051], [1.491, 6.556, 1.592], [0.699, 4.322, 2.243], [2.008, 4.804, 7.008], [2.461, 10.671, 1.257], [5.846, 1.353, 7.063], [6.156, 8.083, 5.108]], "O": [[10.44, 0.318, 1.008], [6.621, 9.416, 2.745], [4.924, 2.143, 4.418], [8.927, 6.842, 5.305], [2.035, 7.294, 5.857], [5.054, 5.607, 0.9], [6.632, 10.773, 8.803], [7.454, 4.763, 0.879], [9.861, 0.301, 5.404], [9.054, 0.072, 9.873], [0.022, 4.27, 8.311], [10.458, 2.57, 6.358], [1.196, 8.231, 3.331], [1.194, 6.846, 9.963], [4.056, 10.272, 3.415], [6.752, 2.834, 9.302], [7.128, 10.3, 0.366], [3.055, 4.808, 2.39], [6.355, 10.994, 4.791], [9.544, 3.85, 1.289], [7.318, 7.563, 7.423], [4.926, 6.372, 3.407], [4.326, 6.029, 5.94], [9.904, 6.835, 0.256], [0.023, 6.306, 7.084], [10.685, 0.356, 7.852], [4.289, 0.037, 8.326], [5.503, 3.905, 2.962], [0.366, 4.352, 10.912], [1.857, 10.353, 4.378], [10.563, 2.161, 9.946], [6.714, 5.612, 5.242], [9.128, 9.02, 1.405], [3.255, 8.115, 2.263], [8.41, 1.47, 7.445], [1.093, 8.452, 8.016], [1.873, 10.819, 7.522], [6.977, 3.141, 4.737], [5.397, 8.262, 9.499], [10.707, 9.942, 3.357], [3.197, 6.882, 8.183], [10.531, 5.783, 3.862], [0.228, 3.604, 4.472], [10.836, 8.798, 5.744]], "Si": [[10.467, 3.749, 9.711], [7.396, 4.386, 9.04], [4.629, 5.147, 2.396], [0.676, 7.761, 6.624], [2.176, 7.79, 9.063], [10.477, 0.62, 10.405], [3.186, 0.646, 7.224], [7.721, 7.795, 5.846], [5.45, 6.57, 4.898], [7.062, 2.328, 7.744], [0.495, 7.206, 0.356], [6.422, 9.078, 1.193], [7.719, 10.227, 9.896], [6.519, 5.973, 0.317], [9.834, 1.161, 6.781], [10.512, 9.828, 1.563], [7.547, 4.315, 5.709], [9.845, 9.81, 4.932], [8.672, 7.916, 0.262], [6.74, 9.512, 4.328], [6.844, 7.575, 9.009], [5.287, 0.948, 5.472], [2.955, 6.247, 6.71], [1.848, 9.952, 10.938], [3.619, 9.705, 1.896]]}}, "structure_relaxed_by_dft": {"cubic_cell_side_angstrom": 11.04, "positions_angstrom": {"B": [[3.246, 10.593, 4.473], [8.631, 4.283, 0.376], [1.079, 9.485, 3.714], [5.585, 0.328, 8.127], [0.64, 5.144, 7.488], [10.275, 3.488, 5.402], [1.822, 5.246, 2.002], [4.429, 8.807, 10.399], [9.595, 5.745, 4.851], [2.457, 3.484, 7.162], [5.795, 3.11, 4.023], [0.839, 10.988, 8.386], [10.901, 4.143, 1.149], [2.007, 7.647, 2.402], [0.14, 4.57, 3.537]], "N": [[7.343, 4.003, 7.354], [8.883, 4.262, 9.983], [2.873, 2.293, 7.325], [4.822, 9.208, 0.7], [3.784, 0.15, 5.67], [8.151, 8.553, 9.73], [6.735, 5.921, 9.606], [7.134, 7.479, 0.889], [2.995, 8.915, 10.032], [0.864, 10.877, 9.813], [0.572, 8.918, 0.619], [9.214, 4.463, 5.361], [8.292, 9.227, 5.035], [1.486, 6.569, 1.573], [0.716, 4.334, 2.241], [1.996, 4.801, 6.993], [2.491, 10.688, 1.228], [5.846, 1.354, 7.076], [6.141, 8.111, 5.147]], "O": [[10.461, 0.317, 1.011], [6.615, 9.412, 2.755], [4.935, 2.155, 4.439], [8.971, 6.858, 5.322], [2.029, 7.288, 5.851], [5.06, 5.618, 0.902], [6.627, 10.8, 8.832], [7.455, 4.758, 0.871], [9.842, 0.294, 5.402], [9.046, 0.091, 9.9], [0.017, 4.276, 8.314], [10.455, 2.561, 6.366], [1.16, 8.201, 3.347], [1.201, 6.861, 9.958], [4.062, 10.299, 3.404], [6.759, 2.837, 9.315], [7.127, 10.295, 0.376], [3.059, 4.875, 2.439], [6.368, 11.012, 4.791], [9.557, 3.86, 1.307], [7.347, 7.564, 7.433], [4.977, 6.399, 3.406], [4.321, 6.011, 5.925], [9.909, 6.849, 0.231], [0.016, 6.312, 7.078], [10.669, 0.33, 7.853], [4.281, 0.031, 8.317], [5.491, 3.924, 2.976], [0.364, 4.369, 10.921], [1.868, 10.317, 4.383], [10.592, 2.161, 9.95], [6.748, 5.675, 5.295], [9.138, 9.026, 1.409], [3.233, 8.139, 2.292], [8.409, 1.467, 7.453], [1.101, 8.462, 8.009], [1.854, 10.832, 7.507], [6.974, 3.188, 4.752], [5.407, 8.267, 9.495], [10.714, 9.947, 3.361], [3.2, 6.878, 8.173], [10.59, 5.784, 3.894], [0.223, 3.578, 4.464], [10.85, 8.816, 5.741]], "Si": [[10.486, 3.751, 9.719], [7.414, 4.387, 9.055], [4.638, 5.176, 2.405], [0.67, 7.766, 6.621], [2.186, 7.796, 9.056], [10.484, 0.623, 10.414], [3.172, 0.64, 7.215], [7.724, 7.775, 5.844], [5.455, 6.594, 4.914], [7.066, 2.331, 7.754], [0.49, 7.217, 0.338], [6.421, 9.07, 1.202], [7.718, 10.24, 9.911], [6.529, 5.976, 0.317], [9.831, 1.152, 6.783], [10.522, 9.833, 1.561], [7.564, 4.345, 5.727], [9.839, 9.81, 4.927], [8.68, 7.93, 0.255], [6.733, 9.519, 4.339], [6.855, 7.581, 9.014], [5.292, 0.947, 5.482], [2.951, 6.235, 6.702], [1.854, 9.963, 10.934], [3.628, 9.712, 1.891]]}}, "notes_on_the_results": {"known_limit": "Over the 6 cells of amorphous Si₆₂B₃₈ oxynitride with 30% N, 9 of the 90 B atoms have only two neighbours. The learned potential's fast quench often leaves such atoms, so boron's coordination here, and the properties that depend on it, needn't be a real glass's."}, "run_times": ["melt and quench on the learned potential PET-MAD-S 1.6 (with VASP's single points, to correct its pressure), 6 runs (98 to 103 atoms): 2,627 to 7,219 s each on 4 vCPUs (AMD EPYC, Intel Xeon).", "r²SCAN+rVV10 relaxation in VASP, 6 runs (98 to 103 atoms): 239 to 519 s each on 16 vCPUs (AMD EPYC).", "r²SCAN response to a field in VASP, 4 runs (100 to 103 atoms): 1,150 to 1,572 s each on 16 vCPUs (AMD EPYC).", "r²SCAN+rVV10 force constants in VASP, 4 runs (100 to 103 atoms): 308 to 767 s each on 16 vCPUs (AMD EPYC, Intel Xeon).", "r²SCAN+rVV10 elastic constants in VASP, 6 runs (98 to 103 atoms): 692 to 1,085 s each on 16 vCPUs (AMD EPYC).", "HSE06 levels in VASP, 4 runs (100 to 103 atoms): 120 to 212 s each on 16 vCPUs (AMD EPYC, Intel Xeon).", "r²SCAN optical spectrum in VASP, 4 runs (100 to 103 atoms): 410 to 728 s each on 16 vCPUs (AMD EPYC, Intel Xeon).", "r²SCAN response to a field in VASP (again, by damped steps, as the Born charges had missed their sum rule), 3 runs (100 to 103 atoms): 929 to 2,045 s each on 16 vCPUs (AMD EPYC, Intel Xeon)."]}